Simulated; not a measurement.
{"formula": "GdNiBi", "space_group": "F-43m", "property": "lattice thermal conductivity", "of": {"temperature_K": 600}, "method": {"name": "the phonons' Boltzmann equation with three-phonon, four-phonon and isotope scattering but none by spins, and wave-like tunnelling between branches, on forces from r²SCAN", "program": "The DFT code, phono3py 4.13 and FourPhonon 1.3, with our own scripts for the force constants", "known_error": "In our test of r²SCAN near 300 K on 44 crystals that are bonded in three dimensions, it lay typically 13% above single crystals' measured values and 50% above polycrystals', and one in ten was off by a factor of 2. None of those was a metal or a magnet, or held hydrogen."}, "notes": ["The crystal is taken as perfectly ordered, and any mixing of its elements on one kind of site, as in a solid solution, would usually lower the conductivity, and greatly if their masses differ widely.", "The conductivity is a mean over directions, for the perfect lattice as it is at 0 K, whether or not that survives to this temperature.", "The strongest bonds set the cubic forces' share, which says little of a loosely held atom.", "The carriers' medians are weighted by the heat that each mode carries, and that of the free path needn't be the product of the other two. These medians follow whichever modes still carry the heat, so more scattering can raise them.", "Branches are counted from the lowest at each wavevector.", "The phonons' mesh has 4,913 wavevectors, and a listed mode's share of the heat is that of all its equivalent wavevectors together. The modes nearest Γ also stand for the longer waves that the mesh misses, so their shares, and those of the lowest frequencies, depend on the mesh.", "Tunnelling between branches is in the conductivity, and is left out of the shares of the heat and of the medians.", "The heat capacity and the diffusivity too are the vibrations' alone.", "Wavevectors q are in the reciprocal axes of the conventional cell.", "The vibrations are calculated without spin–orbit coupling, which can shift them with such heavy atoms.", "The remaining notes are on the crystal's structure and ground state.", "Without spin–orbit coupling, the gap in r²SCAN of a compound of Pb, Bi or Po can be far wider than the real one, as it is in PbTe and Bi₂Te₃.", "r²SCAN can choose the wrong magnetic order, or give one to a crystal that really has none."], "caution": "Some of these results are doubtful; see the notes after them.", "values": {"conductivity_W_per_m_K": 3.8, "isotopically_pure_conductivity_W_per_m_K": 3.8, "conductivity_in_100_nm_grains_W_per_m_K": 3.1, "frequency_below_which_heat_is_carried_in_100_nm_grains_cm-1": {"50%": 72, "90%": 116}, "percent_of_heat_by_the_lowest_three_branches_in_100_nm_grains": 81, "lattice_thermal_diffusivity_mm2_per_s": 2.1, "isochoric_heat_capacity_MJ_per_m3_K": 1.8, "heat_carriers": {"median_free_path_nm": 12, "median_speed_km_per_s": 2.0, "median_lifetime_ps": 5.8, "percent_of_heat_capacity_that_carries_half_the_heat": 5.0}, "frequency_below_which_heat_is_carried_cm-1": {"50%": 66, "90%": 115}, "percent_of_heat_by_frequency_cm-1": {"0 to 20": 7, "20 to 40": 14, "40 to 60": 20, "60 to 80": 24, "80 to 100": 18, "100 to 120": 10, "120 to 140": 5, "over 140": 1}, "percent_of_heat_by_branch": {"1": 20, "2": 28, "3": 35, "4": 10, "5": 4, "6": 3, "7 to 9": 1}, "modes_that_carry_the_most_heat": [{"branch": 3, "at": "q = (1/17, 1/17, 1/17)", "equivalent_wavevectors": 8, "frequency_cm-1": 19, "speed_km_per_s": 3.7, "lifetime_ps": 60, "percent_of_heat": 3.9}, {"branch": 3, "at": "q = (3/17, 1/17, 1/17)", "equivalent_wavevectors": 24, "frequency_cm-1": 39, "speed_km_per_s": 3.9, "lifetime_ps": 15, "percent_of_heat": 2.3}, {"branch": 3, "at": "q = (3/17, 3/17, 1/17)", "equivalent_wavevectors": 24, "frequency_cm-1": 49, "speed_km_per_s": 3.5, "lifetime_ps": 13, "percent_of_heat": 1.5}, {"branch": 3, "at": "q = (5/17, 3/17, 1/17)", "equivalent_wavevectors": 48, "frequency_cm-1": 66, "speed_km_per_s": 3.4, "lifetime_ps": 6.9, "percent_of_heat": 1.4}, {"branch": 3, "at": "q = (2/17, 0, 0)", "equivalent_wavevectors": 6, "frequency_cm-1": 25, "speed_km_per_s": 4.1, "lifetime_ps": 24, "percent_of_heat": 1.4}, {"branch": 3, "at": "q = (4/17, 2/17, 0)", "equivalent_wavevectors": 24, "frequency_cm-1": 52, "speed_km_per_s": 3.7, "lifetime_ps": 10, "percent_of_heat": 1.3}, {"branch": 3, "at": "q = (2/17, 2/17, 0)", "equivalent_wavevectors": 12, "frequency_cm-1": 32, "speed_km_per_s": 3.7, "lifetime_ps": 16, "percent_of_heat": 1.2}, {"branch": 2, "at": "q = (5/17, 3/17, 1/17)", "equivalent_wavevectors": 48, "frequency_cm-1": 43, "speed_km_per_s": 2.5, "lifetime_ps": 9.7, "percent_of_heat": 1.1}], "heat_capacity_weighted_anharmonic_linewidth_percent_of_frequency": 2.1, "cubic_forces_at_classical_thermal_displacements_percent_of_harmonic": 21, "four_phonon_percent_of_heat_carrying_phonons_scattering": 14, "tunnelling_percent_of_conductivity": 3}, "structure": {"cell": {"a": 6.491}, "sites": [["Gd", "4a", 0, 0, 0], ["Ni", "4c", 0.25, 0.25, 0.25], ["Bi", "4b", 0.5, 0.5, 0.5]], "relaxed_in": "r²SCAN", "starting_structure": "a calculated one from the Materials Project"}, "ground_state": {"method": "r²SCAN", "program": "dft", "energy_above_hull_meV_per_atom": 4, "magnetic_order": "antiferromagnetic"}, "notes_on_the_results": {"notes": ["The force constants were fitted to the forces in 78 randomly displaced supercells, without the long-range forces of Born charges, which couldn't be calculated.", "The forces are those of the antiferromagnetic state that was calculated, at 0 K. Its spins then have less symmetry than the crystal, so the fit averages the force constants over their domains, and misses the harmonic forces by 0.6%. Heat that the spins carry is left out, and so is their scattering of phonons. That scattering would lower the lattice's part, above all where the spins are disordered. In our test at 300 K, MnF₂, MnO and MnTe, and NiO and Fe₂O₃ with a U, came out at 0.7 to 1.4 times their measured conductivities, but Cr₂O₃ at 3.4 times.", "The conductivity would be 20% higher without four-phonon scattering, and 1% lower in the relaxation-time approximation.", "Our own correction for the longest sound waves, which phono3py's mesh samples poorly, gives 4% of the conductivity.", "The grains' walls are taken to scatter every phonon. The conductivity in grains includes 0.10 W/(m K) of tunnelling, which was calculated again with the walls' scattering added to the modes' widths.", "By the fitted force constants, the lowest optical mode at Γ is 133 cm⁻¹, with 50% of its kinetic energy on Bi and 42% on Gd; and the lowest mode of the waves that double the cell, at X, is 65 cm⁻¹, moving the atoms mostly along the wavevector, with 58% of its kinetic energy on Bi and 42% on Gd. A mode can be low because its atoms are heavy, so these shares needn't show which atom is held most loosely.", "A separate calculation of its harmonic spectrum, by frozen waves, found no imaginary mode at its own wavevectors."]}, "run_times": {"this_property": ["Drawing of randomly displaced supercells: 1 s on 4 vCPUs (Intel Xeon).", "r²SCAN single point, 82 runs (spin-polarised): from 19 s (18 atoms, 3×3×3 k-mesh) to 3.0 min (30 atoms, 80 k-points) on 16 vCPUs, summing to 70 min.", "PBEsol+U single point, 2 runs (6 atoms, spin-polarised): 6 s (64 k-points) and 27 s (864 k-points) on 4 vCPUs (AMD EPYC).", "PBEsol+U relaxation (6 atoms, 256 k-points, spin-polarised, 5 steps): 18 s on 4 vCPUs (AMD EPYC).", "PBEsol+U single point with band energies, 2 runs (6 atoms, 864 k-points, spin-polarised): 24 s (bands at 181 k-points) and 35 s (bands at 523 k-points) on 16 vCPUs (AMD EPYC).", "PBEsol+U single point with band energies (6 atoms, 864 k-points, bands at 14 k-points, spin-polarised): 28 s on 4 vCPUs (AMD EPYC).", "phono3py and FourPhonon, phonon Boltzmann transport with three-phonon scattering and randomly sampled four-phonon processes, after a fit of force constants to given forces (3 atoms, 4,913 three-phonon q-points): 98 s on 16 vCPUs (AMD EPYC).", "Together these used 19 vCPU-hours."]}}